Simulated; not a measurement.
{"formula": "Sr2ZnSi2O7", "space_group": "P-42_1m", "property": "point defect", "of": {"defect": "P on Si's site"}, "method": {"name": "HSE06 supercell at one k-point, with the atoms held where r²SCAN left them after a search in PBEsol, and corrected for its size", "program": "VASP 6.6.1, with our DFT code for the band gap and the permittivities, and pydefect 0.10.1 for the correction"}, "notes": ["Charges from +1 to −1 were calculated, in a supercell of 48 atoms whose images lie 9.5 Å apart. There, at one mean-value k-point, away from Γ, VASP relaxed twelve defect structures with PBEsol, and then, with r²SCAN, the best at each charge that the defect held. A relaxation stops, often at its first step in the second functional, once it is predicted to gain under 4 meV more in the first or 8 meV in the second, and that gain is counted. One that runs out of steps may have up to 50 meV left. The size correction (after Kumagai and Oba) uses a static permittivity of 6.9 to 8.8 by axis.", "Only the nearest neighbours are listed, so longer bonds may be left out.", "The remaining notes are on the crystal's structure and ground state.", "The gap in r²SCAN is typically 20 to 30% too narrow, by our tests."], "caution": "Some of these results are doubtful; see the notes after them.", "values": {"host_band_gap_eV": 5.81, "stable_charges": null, "transition_levels": [{"charges": "+1/-1", "above_valence_band_eV": null, "below_conduction_band_eV": null}]}, "structure": {"cell": {"a": 8.002, "c": 5.169}, "sites": [["Sr", "4e", 0.1655, 0.6655, 0.4931], ["Zn", "2a", 0, 0, 0], ["Si", "4e", 0.3613, 0.8613, 0.0529], ["O", "2c", 0, 0.5, 0.8393], ["O", "4e", 0.3603, 0.8603, 0.7432], ["O", "8f", 0.0799, 0.1903, 0.8012]], "relaxed_in": "r²SCAN", "starting_structure": "a calculated one from the Materials Project"}, "ground_state": {"method": "r²SCAN", "program": "our DFT code", "energy_above_hull_meV_per_atom": 0, "magnetic_order": "none"}, "notes_on_the_results": {"notes": ["VASP then ran HSE06 on three of the defect's structures and on the perfect cell, with the atoms held. Those are the states that were stable in r²SCAN or might become so, and the hybrid hasn't tested any other charge. The valence-band top is the perfect cell's highest level, moved by r²SCAN's step from its k-point to the true top, and the gap of 5.8 eV is HSE06's by our DFT code.", "As the Fermi level rises through the gap, the defect's charge seems to go from +1 to −1. (+1/−1) isn't settled: at a charge of 0, the study in r²SCAN, with self-interaction taken out, traps its electron, and the hybrid binds it less than that study does, and by under 0.6 eV if at all, on a structure from that study. Whatever that state's energy, the charges +1 and −1 cross 5.11 eV above the valence-band top and 0.70 eV below the conduction-band bottom, so the donor level is at least that deep. The charge of −1 may not be stable at all, since the state at a charge of 0 may lie lower.", "Counting from the valence-band top, the study from r²SCAN's energies, in the same gap, has (+1/0) at 4.85 eV; (0/−1) unsettled at 5.13 eV. That study's energy at a charge of 0 isn't plain r²SCAN's, whose self-interaction tends to spread a carrier. The trapped electron's energy is taken from its orbital, as calculated in the same structure without that carrier. Not all of that study's levels are settled.", "At a charge of +1, it has 4 O at 1.51 to 1.59 Å, where Si had 4 O at 1.60 to 1.67 Å. At a charge of −1, it has 3 O at 1.58 to 1.63 Å, where Si had 4 O at 1.60 to 1.67 Å (of which 1 O is now 2.76 Å away), and lies 0.9 Å off the site.", "With self-interaction taken out, the study in r²SCAN traps an electron 0.96 eV from the conduction-band bottom, at a charge of 0. Methods can differ by half an eV or more on such a carrier, even on one structure.", "These further numbers aren't settled. A state at a charge of 0 isn't counted, since a carrier is bound less than in r²SCAN with its self-interaction taken out. If it is counted, then by HSE06's own states, at +1, 0 and −1, (+1/0) lies 0.10 eV inside the conduction band.", "HSE06 often makes so wide a gap too narrow, by a few tenths of an eV or, in the widest, by over 2 eV, so levels may lie further from one edge or both than is given, and one just inside the true gap may be missed."], "on_the_method": {"known_error": "Twenty donors' levels were 0.13 eV from measured ones on average, but the eight deeper than 0.1 eV were 0.3 off and the worst 1.2."}}, "run_times": {"this_property": ["Our DFT code, r²SCAN single point (24 atoms, 24 k-points): 7 s on 4 vCPUs (AMD EPYC 9R45).", "Our DFT code, HSE06 single point (24 atoms, 16 k-points): 37 s on 16 vCPUs (Intel Xeon).", "Our DFT code, r²SCAN single point with band energies (24 atoms, 54 k-points, bands at 4 k-points): 20 s on 4 vCPUs (Intel Xeon).", "Our DFT code, r²SCAN DFPT Γ-point phonons, permittivity and Born charges with their ground state (24 atoms, 24 k-points, further k-points of its own for the field's response): 2.5 min on 4 vCPUs (Intel Xeon 6975P-C).", "pydefect, finite-size charge corrections, 16 runs: 2 to 3 s each on 4 vCPUs (AMD EPYC), summing to 37 s.", "Its runs, timed or not, include those on the perfect crystal, and the semilocal search for the defect's structures."]}}